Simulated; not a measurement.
{"formula": "YAg3Se3", "space_group": "R-3", "property": "electric field gradients and quadrupole couplings", "method": {"name": "r²SCAN", "program": "dft", "known_error": "In our tests on 74 crystals, 83 quadrupole couplings of various elements lay typically 10% from the measured ones, and within 25% four times in five, though small ones can be far off."}, "notes": ["The gradients are for atoms at rest. Vzz is the tensor's principal value of largest size.", "The remaining notes are on the crystal's structure and ground state.", "r²SCAN puts Cu's and Ag's filled d levels too high, so such a compound's gap is typically 0.6 to 1.1 eV too narrow, and can close."], "values": {"sites": {"Ag": {"Vzz_1e21_V_per_m2": -3.45, "asymmetry": 0.52, "Vzz_axis": "towards a neighbouring Se"}, "Y": {"Vzz_1e21_V_per_m2": 2.32, "asymmetry": 0.0}, "Se": {"Vzz_1e21_V_per_m2": 5.91, "asymmetry": 0.33}}}, "structure": {"cell": {"a": 7.428, "c": 20.913}, "sites": [["Ag", "18f", 0.0033, 0.3425, 0.3713], ["Y", "6c", 0, 0, 0.1664], ["Se", "18f", 0.001, 0.6628, 0.4274]], "relaxed_in": "r²SCAN", "starting_structure": "a calculated one from the Alexandria database"}, "ground_state": {"method": "r²SCAN", "program": "dft", "energy_above_hull_meV_per_atom": 24, "magnetic_order": "none"}, "notes_on_the_results": {"notes": ["By Löwdin's projections, Ag's d orbitals hold 9.90 electrons, and dxy + dx²−y² − (dxz + dyz)/2 − dz² is +0.02, with z along the axis of Vzz. These counts move charge from anions to cations, so they compare only between sites with like neighbours, and to about 0.03 electron. A positive imbalance makes Vzz more positive, but uneven p orbitals, which aren't counted, often outweigh it."]}, "run_times": {"this_property": ["r²SCAN single point with electric field gradients (14 atoms, 5×5×5 k-mesh): 19 s on 4 vCPUs (AMD EPYC).", "r²SCAN single point (14 atoms, 5×5×5 k-mesh): 29 s on 4 vCPUs (AMD EPYC).", "Together these used 3.2 vCPU-minutes."]}}